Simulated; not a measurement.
{"material": "LaGaO₃/La₀.₅Bi₀.₅GaO₃ on La₀.₅Y₀.₅ScO₃(001)", "family": "junctions of perovskite oxides", "design": {"substrate": "La0.5Y0.5ScO3", "face": "001", "first": "LaGaO3", "second": "La0.5Bi0.5GaO3"}, "junction": "LaGaO₃/La₀.₅Bi₀.₅GaO₃ on La₀.₅Y₀.₅ScO₃(001)", "structure": "perovskite", "substrate": "La₀.₅Y₀.₅ScO₃", "face": "(001)", "method": {"program": "dft", "version": "0.2.0 for most permittivities and relaxations of superlattices", "settings": "PAW at 520 eV. Each layer is relaxed in r²SCAN as a strained bulk crystal. Its band edges are those of a dielectric-dependent hybrid, which is PBE0 with its share of exact exchange set once to the inverse of the layer's electronic permittivity in r²SCAN. r²SCAN adds the shifts from a finer k-mesh and from spin–orbit coupling. The potentials at the atoms of an r²SCAN superlattice line up the two layers, whose middles are held while the interfaces relax, and the barriers are the mean of its two interfaces'."}, "check_against_measurements": {"summary": "The barrier for holes was compared with five measured junctions (Schafranek et al., 2011; Treske et al., 2015; Baniecki et al., 2017; Kim et al., 2019; Hoffmann et al., 2026), which are too few for a verdict. Two of the five are photoemission values that their authors think 0.3 and 0.4 eV too small, and two more junctions were left out since laboratories disagree. Its mean error was 0.58 eV in a value, more than the measured values' mean size of 0.34 eV, and 0.43 eV in a change between two junctions, which beats predicting no change (0.73 eV) only through one of the five. Two barriers calculated as 1.1 eV were measured as 0.16 and 0.30 eV, and one calculated as −0.54 eV as 0.15 eV. HSE06, which hadn't been chosen beforehand, did better on the same five, with 0.37 eV in a value and 0.16 eV in a change. The barrier for electrons did worse than predicting no change, with a mean error of 1.2 eV on six junctions, whose values were derived from valence offsets and gaps, or from tunnelling fits that their authors call underestimates (Kim et al., 2017 and 2019; Cho et al., 2021). Alloys and the gaps are unchecked.", "properties": {"barrier for holes": {"bar": "missed, with too few cases, an error in a change of 0.43 eV, against a bar of 0.35 and 0.73 for predicting no change, and an error in a value of 0.58 eV, against a bar of 0.17", "least_change_taken_as_resolved": "0.75 eV"}}, "failed": {"barrier for electrons": "an error in a change of 0.83 eV, against a bar of 0.13 and 0.27 for predicting no change"}}, "warnings": "An alloy is one small ordered cell, the interfaces are undoped, and the atoms don't vibrate. Whether a layer could be grown, or would relax its strain, separate or take another structure, is untested. Each bulk layer keeps a centre of inversion, so a ferroelectric is calculated unpolarised. The superlattice's free planes can polarise. In five junctions with a titanate, barring their moves in the plane changed the r²SCAN line-up by up to 0.05 eV. Relaxed in the DFT code's r²SCAN, eleven alloys' lattice constants lay from 0.1% below to 0.8% above the interpolated ones, so an alloy's strains can be out by that much. Two B cations in equal amounts are in rock-salt order, whose gap may be far from a random alloy's. The layers share an AO plane at one interface and a BO₂ plane at the other, and the barriers are the mean of the two. Those planes leave no charge even where the cations' valences differ, so any electron gas is left out.", "definitions": "The barrier for electrons is the second layer's conduction edge less the first's, and that for holes is the first's valence edge less the second's. Of the four methods, the last is the result, and the only one that the check against measurements speaks of. The substrate only sets the lattice in the plane. Strain is positive under tension, against a lattice that in an alloy is interpolated linearly between calculated ones.", "barriers_from_the_first_layer_into_the_second_eV": {"r²SCAN": {"electrons": 0.097, "holes": -0.331}, "HSE06": {"electrons": 0.12, "holes": -0.524}, "dielectric-dependent hybrid": {"electrons": 0.012, "holes": -0.649}, "that hybrid with spin–orbit coupling": {"electrons": -0.681, "holes": -0.641}}, "calculated_alignment": "straddling (type I)", "layers": [{"material": "LaGaO₃", "is_an_ordered_model_of_an_alloy": false, "strains_along_the_cell_vectors_in_the_plane_percent": [2.61, 2.61], "principal_strains_in_the_plane_percent": [2.61, 2.61], "strain_along_the_growth_percent": -2.22, "mean_bonds_A": {"Ga–O": 2.005}, "mean_B_O_B_angles_degrees": {"in the plane": 159.6, "across the plane": 154.6}, "electronic_permittivity_r2scan": 4.66, "share_of_exact_exchange": 0.215, "orbitals_of_the_edges_r2scan": {"valence": {"O 2p": 0.937, "La 5p": 0.014, "La 5d": 0.034, "La 4f": 0.01}, "conduction": {"O 2s": 0.249, "O 2p": 0.105, "Ga 4s": 0.51, "La 5s": 0.013, "La 6s": 0.08, "La 5d": 0.037, "La 4f": 0.006}}, "gap_eV": {"r²SCAN": 4.042, "HSE06": 5.062, "dielectric-dependent hybrid": 5.439, "that hybrid with spin–orbit coupling": 5.439}, "structure_before_relaxing_A": {"symbols": ["O", "O", "O", "O", "O", "O", "O", "O", "O", "O", "O", "O", "Ga", "Ga", "Ga", "Ga", "La", "La", "La", "La"], "cell": [[5.653, 0.0, 0.0], [0.0, 5.653, 0.0], [0.0, 0.0, 7.670324]], "positions": [[1.271925, 1.554575, -0.19178], [4.098425, 1.271925, 0.19178], [1.554575, 4.381075, -0.19178], [4.381075, 4.098425, 0.19178], [0.282617, 0.0, 1.917581], [2.543883, 2.8265, 1.917581], [1.271925, 1.554575, 4.026943], [4.098425, 1.271925, 3.643382], [1.554575, 4.381075, 4.026943], [4.381075, 4.098425, 3.643382], [-0.282617, 0.0, 5.752743], [3.109117, 2.8265, 5.752743], [0.0, 0.0, 0.0], [2.8265, 2.8265, 0.0], [0.0, 0.0, 3.835162], [2.8265, 2.8265, 3.835162], [2.8265, 0.0, 1.917581], [0.0, 2.8265, 1.917581], [2.8265, 0.0, 5.752743], [0.0, 2.8265, 5.752743]]}, "structure_after_relaxing_A": {"symbols": ["O", "O", "O", "O", "O", "O", "O", "O", "O", "O", "O", "O", "Ga", "Ga", "Ga", "Ga", "La", "La", "La", "La"], "cell": [[5.653, 0.0, 0.0], [0.0, 5.653, 0.0], [0.0, 0.0, 7.616791]], "positions": [[1.273412, 1.559652, 7.319408], [4.099912, 1.266848, 0.297382], [1.553088, 4.386152, 7.319408], [4.379588, 4.093348, 0.297382], [0.422188, 0.079758, 1.904198], [2.404312, 2.906258, 1.904198], [1.273412, 1.559652, 4.105778], [4.099912, 1.266848, 3.511013], [1.553088, 4.386152, 4.105778], [4.379588, 4.093348, 3.511013], [5.230812, -0.079758, 5.712593], [3.248688, 2.746742, 5.712593], [0.0, 0.0, 0.0], [2.8265, 2.8265, 0.0], [0.0, 0.0, 3.808395], [2.8265, 2.8265, 3.808395], [2.856671, -0.154486, 1.904198], [-0.030171, 2.672014, 1.904198], [2.796329, 0.154486, 5.712593], [0.030171, 2.980986, 5.712593]]}}, {"material": "La₀.₅Bi₀.₅GaO₃", "is_an_ordered_model_of_an_alloy": true, "strains_along_the_cell_vectors_in_the_plane_percent": [2.84, 2.84], "principal_strains_in_the_plane_percent": [2.84, 2.84], "strain_along_the_growth_percent": -2.41, "mean_bonds_A": {"Ga–O": 2.014}, "mean_B_O_B_angles_degrees": {"in the plane": 156.1, "across the plane": 151.9}, "electronic_permittivity_r2scan": 5.38, "share_of_exact_exchange": 0.186, "orbitals_of_the_edges_r2scan": {"valence": {"O 2p": 0.851, "La 4f": 0.006, "Bi 6s": 0.124}, "conduction": {"O 2s": 0.172, "O 2p": 0.169, "Ga 4s": 0.559, "La 6s": 0.033, "La 5d": 0.012, "La 4f": 0.01, "Bi 6s": 0.031, "Bi 6p": 0.01}}, "gap_eV": {"r²SCAN": 3.809, "HSE06": 4.659, "dielectric-dependent hybrid": 4.803, "that hybrid with spin–orbit coupling": 4.117}, "structure_before_relaxing_A": {"symbols": ["O", "O", "O", "O", "O", "O", "O", "O", "O", "O", "O", "O", "Ga", "Ga", "Ga", "Ga", "La", "Bi", "La", "Bi"], "cell": [[5.653, 0.0, 0.0], [0.0, 5.653, 0.0], [0.0, 0.0, 7.644562]], "positions": [[1.271925, 1.554575, -0.191112], [4.098425, 1.271925, 0.191112], [1.554575, 4.381075, -0.191112], [4.381075, 4.098425, 0.191112], [0.282652, 0.0, 1.91114], [2.543848, 2.8265, 1.91114], [1.271925, 1.554575, 4.013393], [4.098425, 1.271925, 3.631168], [1.554575, 4.381075, 4.013393], [4.381075, 4.098425, 3.631168], [-0.282652, 0.0, 5.733421], [3.109152, 2.8265, 5.733421], [0.0, 0.0, 0.0], [2.8265, 2.8265, 0.0], [0.0, 0.0, 3.822281], [2.8265, 2.8265, 3.822281], [2.8265, 0.0, 1.91114], [0.0, 2.8265, 1.91114], [2.8265, 0.0, 5.733421], [0.0, 2.8265, 5.733421]]}, "structure_after_relaxing_A": {"symbols": ["O", "O", "O", "O", "O", "O", "O", "O", "O", "O", "O", "O", "Ga", "Ga", "Ga", "Ga", "La", "Bi", "La", "Bi"], "cell": [[5.653, 0.0, 0.0], [0.0, 5.653, 0.0], [0.0, 0.0, 7.586753]], "positions": [[1.213763, 1.616532, 7.264522], [4.041277, 1.210101, 0.3057], [1.611723, 4.442899, 7.281053], [4.439237, 4.036468, 0.322231], [0.426978, 0.173065, 1.896688], [2.345211, 2.912981, 1.896688], [1.213763, 1.616532, 4.115608], [4.041277, 1.210101, 3.487676], [1.611723, 4.442899, 4.099077], [4.439237, 4.036468, 3.471145], [5.226022, -0.173065, 5.690065], [3.307789, 2.740019, 5.690065], [0.0, 0.0, -0.0], [2.8265, 2.8265, -0.0], [0.0, 0.0, 3.793377], [2.8265, 2.8265, 3.793377], [2.861474, -0.213098, 1.896688], [-0.037332, 2.540498, 1.896688], [2.791526, 0.213098, 5.690065], [0.037332, 3.112502, 5.690065]]}}], "superlattice": {"thicknesses_A": {"La₀.₅Bi₀.₅GaO₃": 20.9, "LaGaO₃": 24.8}, "atoms_held": [1, 3, 6, 8, 11, 14, 17, 20, 23, 26, 29, 31, 34, 36, 39, 42, 45, 48, 51, 53, 56, 59, 63, 66, 70, 73, 76, 79, 82, 85, 89, 92, 95, 98, 102, 105, 108, 111, 115, 118], "structure_before_relaxing_A": {"symbols": ["O", "O", "O", "O", "O", "O", "O", "O", "O", "O", "O", "O", "O", "O", "O", "O", "O", "O", "O", "O", "O", "O", "O", "O", "O", "O", "O", "O", "O", "O", "O", "O", "O", "Ga", "Ga", "Ga", "Ga", "Ga", "Ga", "Ga", "Ga", "Ga", "Ga", "Ga", "La", "La", "La", "Bi", "Bi", "Bi", "La", "La", "Bi", "Bi", "Bi", "O", "O", "O", "O", "O", "O", "O", "O", "O", "O", "O", "O", "O", "O", "O", "O", "O", "O", "O", "O", "O", "O", "O", "O", "O", "O", "O", "O", "O", "O", "O", "O", "O", "O", "O", "O", "O", "O", "O", "Ga", "Ga", "Ga", "Ga", "Ga", "Ga", "Ga", "Ga", "Ga", "Ga", "Ga", "Ga", "Ga", "La", "La", "La", "La", "La", "La", "La", "La", "La", "La", "La", "La", "La"], "cell": [[5.653, 0.0, 0.0], [0.0, 5.653, 0.0], [0.0, 0.0, 45.618142]], "positions": [[1.213763, 1.616532, 45.29591], [1.213763, 1.616532, 7.264522], [1.213763, 1.616532, 14.851275], [4.041277, 1.210101, 7.892453], [4.041277, 1.210101, 15.479206], [1.611723, 4.442899, 45.312441], [1.611723, 4.442899, 7.281053], [1.611723, 4.442899, 14.867806], [4.439237, 4.036468, 7.908984], [4.439237, 4.036468, 15.495737], [0.426978, 0.173065, 1.896688], [0.426978, 0.173065, 9.483441], [0.426978, 0.173065, 17.070194], [2.345211, 2.912981, 1.896688], [2.345211, 2.912981, 9.483441], [2.345211, 2.912981, 17.070194], [1.213763, 1.616532, 4.115608], [1.213763, 1.616532, 11.702361], [1.213763, 1.616532, 19.289114], [4.041277, 1.210101, 3.487676], [4.041277, 1.210101, 11.074429], [4.041277, 1.210101, 18.661182], [1.611723, 4.442899, 4.099077], [1.611723, 4.442899, 11.68583], [1.611723, 4.442899, 19.272583], [4.439237, 4.036468, 3.471145], [4.439237, 4.036468, 11.057898], [4.439237, 4.036468, 18.644651], [5.226022, 5.479935, 5.690065], [5.226022, 5.479935, 13.276818], [3.307789, 2.740019, 5.690065], [3.307789, 2.740019, 13.276818], [3.307789, 2.740019, 20.863571], [-0.0, -0.0, -0.0], [-0.0, -0.0, 7.586753], [-0.0, -0.0, 15.173506], [2.8265, 2.8265, 7.586753], [2.8265, 2.8265, 15.173506], [-0.0, -0.0, 3.793377], [-0.0, -0.0, 11.38013], [-0.0, -0.0, 18.966883], [2.8265, 2.8265, 3.793377], [2.8265, 2.8265, 11.38013], [2.8265, 2.8265, 18.966883], [2.861474, 5.439902, 1.896688], [2.861474, 5.439902, 9.483441], [2.861474, 5.439902, 17.070194], [5.615668, 2.540498, 1.896688], [5.615668, 2.540498, 9.483441], [5.615668, 2.540498, 17.070194], [2.791526, 0.213098, 5.690065], [2.791526, 0.213098, 13.276818], [0.037332, 3.112502, 5.690065], [0.037332, 3.112502, 13.276818], [0.037332, 3.112502, 20.863571], [1.273412, 1.559652, 22.470386], [1.273412, 1.559652, 30.087177], [1.273412, 1.559652, 37.703968], [4.099912, 1.266848, 23.065151], [4.099912, 1.266848, 30.681942], [4.099912, 1.266848, 38.298733], [4.099912, 1.266848, 0.297382], [1.553088, 4.386152, 22.470386], [1.553088, 4.386152, 30.087177], [1.553088, 4.386152, 37.703968], [4.379588, 4.093348, 23.065151], [4.379588, 4.093348, 30.681942], [4.379588, 4.093348, 38.298733], [4.379588, 4.093348, 0.297382], [0.422188, 0.079758, 24.671967], [0.422188, 0.079758, 32.288758], [0.422188, 0.079758, 39.905549], [2.404312, 2.906258, 24.671967], [2.404312, 2.906258, 32.288758], [2.404312, 2.906258, 39.905549], [1.273412, 1.559652, 26.873547], [1.273412, 1.559652, 34.490338], [1.273412, 1.559652, 42.107129], [4.099912, 1.266848, 26.278782], [4.099912, 1.266848, 33.895573], [4.099912, 1.266848, 41.512364], [1.553088, 4.386152, 26.873547], [1.553088, 4.386152, 34.490338], [1.553088, 4.386152, 42.107129], [4.379588, 4.093348, 26.278782], [4.379588, 4.093348, 33.895573], [4.379588, 4.093348, 41.512364], [5.230812, 5.573242, 20.863571], [5.230812, 5.573242, 28.480362], [5.230812, 5.573242, 36.097153], [5.230812, 5.573242, 43.713944], [3.248688, 2.746742, 28.480362], [3.248688, 2.746742, 36.097153], [3.248688, 2.746742, 43.713944], [-0.0, -0.0, 22.767769], [-0.0, -0.0, 30.38456], [-0.0, -0.0, 38.001351], [2.8265, 2.8265, 22.767769], [2.8265, 2.8265, 30.38456], [2.8265, 2.8265, 38.001351], [2.8265, 2.8265, 0.0], [-0.0, -0.0, 26.576164], [-0.0, -0.0, 34.192955], [-0.0, -0.0, 41.809746], [2.8265, 2.8265, 26.576164], [2.8265, 2.8265, 34.192955], [2.8265, 2.8265, 41.809746], [2.856671, 5.498514, 24.671967], [2.856671, 5.498514, 32.288758], [2.856671, 5.498514, 39.905549], [5.622829, 2.672014, 24.671967], [5.622829, 2.672014, 32.288758], [5.622829, 2.672014, 39.905549], [2.796329, 0.154486, 20.863571], [2.796329, 0.154486, 28.480362], [2.796329, 0.154486, 36.097153], [2.796329, 0.154486, 43.713944], [0.030171, 2.980986, 28.480362], [0.030171, 2.980986, 36.097153], [0.030171, 2.980986, 43.713944]]}, "structure_after_relaxing_A": {"symbols": ["O", "O", "O", "O", "O", "O", "O", "O", "O", "O", "O", "O", "O", "O", "O", "O", "O", "O", "O", "O", "O", "O", "O", "O", "O", "O", "O", "O", "O", "O", "O", "O", "O", "Ga", "Ga", "Ga", "Ga", "Ga", "Ga", "Ga", "Ga", "Ga", "Ga", "Ga", "La", "La", "La", "Bi", "Bi", "Bi", "La", "La", "Bi", "Bi", "Bi", "O", "O", "O", "O", "O", "O", "O", "O", "O", "O", "O", "O", "O", "O", "O", "O", "O", "O", "O", "O", "O", "O", "O", "O", "O", "O", "O", "O", "O", "O", "O", "O", "O", "O", "O", "O", "O", "O", "O", "Ga", "Ga", "Ga", "Ga", "Ga", "Ga", "Ga", "Ga", "Ga", "Ga", "Ga", "Ga", "Ga", "La", "La", "La", "La", "La", "La", "La", "La", "La", "La", "La", "La", "La"], "cell": [[5.653, 0.0, 0.0], [0.0, 5.653, 0.0], [0.0, 0.0, 45.618142]], "positions": [[1.309027, 1.526682, 45.296219], [1.213763, 1.616532, 7.264522], [1.202881, 1.624861, 14.859769], [4.041277, 1.210101, 7.892453], [4.028307, 1.196243, 15.475984], [1.581116, 4.396153, 45.304672], [1.611723, 4.442899, 7.281053], [1.616872, 4.445156, 14.869193], [4.439237, 4.036468, 7.908984], [4.45001, 4.025205, 15.492028], [0.432592, 0.170346, 1.906203], [0.426978, 0.173065, 9.483441], [0.430002, 0.16435, 17.070931], [2.361795, 2.914859, 1.902739], [2.345211, 2.912981, 9.483441], [2.347772, 2.917444, 17.073331], [1.207782, 1.624195, 4.121875], [1.213763, 1.616532, 11.702361], [1.22118, 1.606129, 19.277446], [4.064829, 1.232578, 3.461852], [4.041277, 1.210101, 11.074429], [4.034971, 1.194994, 18.663157], [1.61186, 4.448735, 4.106078], [1.611723, 4.442899, 11.68583], [1.587914, 4.416218, 19.300306], [4.428253, 4.047369, 3.481899], [4.439237, 4.036468, 11.057898], [4.443187, 4.028001, 18.637835], [5.221904, 5.489489, 5.691722], [5.226022, 5.479935, 13.276818], [3.306626, 2.731101, 5.688376], [3.307789, 2.740019, 13.276818], [3.290525, 2.734457, 20.862183], [0.024216, -0.033268, -0.003605], [0.0, 0.0, 7.586753], [-0.002112, -0.002454, 15.174901], [2.8265, 2.8265, 7.586753], [2.832235, 2.823676, 15.174389], [0.007263, -0.01967, 3.794773], [0.0, 0.0, 11.38013], [-0.010777, 0.012517, 18.970736], [2.810855, 2.841432, 3.789051], [2.8265, 2.8265, 11.38013], [2.852268, 2.80798, 18.97468], [2.864229, 5.450039, 1.856078], [2.861474, 5.439902, 9.483441], [2.860477, 5.433519, 17.0793], [5.561734, 2.5081, 1.939959], [5.615668, 2.540498, 9.483441], [5.638133, 2.544417, 17.058554], [2.795698, 0.212663, 5.684068], [2.791526, 0.213098, 13.276818], [0.035117, 3.10032, 5.701381], [0.037332, 3.112502, 13.276818], [0.106135, 3.131943, 20.824847], [1.256416, 1.565079, 22.452258], [1.273412, 1.559652, 30.087177], [1.273126, 1.558349, 37.704971], [4.071, 1.252249, 23.078477], [4.099912, 1.266848, 30.681942], [4.09925, 1.26328, 38.29937], [4.133685, 1.286847, 0.319836], [1.520805, 4.362808, 22.443644], [1.553088, 4.386152, 30.087177], [1.555492, 4.386288, 37.703941], [4.344824, 4.122836, 23.09165], [4.379588, 4.093348, 30.681942], [4.381479, 4.089186, 38.300237], [4.394686, 4.08845, 0.308062], [0.425104, 0.082636, 24.663202], [0.422188, 0.079758, 32.288758], [0.421567, 0.074755, 39.906818], [2.397358, 2.910459, 24.665646], [2.404312, 2.906258, 32.288758], [2.403959, 2.901888, 39.906571], [1.279722, 1.557718, 26.870655], [1.273412, 1.559652, 34.490338], [1.27136, 1.553333, 42.108533], [4.104868, 1.272524, 26.277511], [4.099912, 1.266848, 33.895573], [4.098086, 1.260458, 41.512478], [1.557077, 4.390291, 26.872406], [1.553088, 4.386152, 34.490338], [1.547695, 4.375349, 42.10758], [4.384561, 4.094767, 26.276313], [4.379588, 4.093348, 33.895573], [4.372733, 4.092987, 41.515265], [5.221837, 5.481513, 20.85919], [5.232181, 5.575433, 28.478811], [5.230812, 5.573242, 36.097153], [5.230006, 5.570057, 43.719289], [3.249414, 2.748709, 28.478958], [3.248688, 2.746742, 36.097153], [3.256401, 2.73803, 43.718132], [-0.023635, 0.027087, 22.766988], [0.0, 0.0, 30.38456], [0.000144, -0.001862, 38.001873], [2.840665, 2.833986, 22.759083], [2.8265, 2.8265, 30.38456], [2.82679, 2.823922, 38.001932], [2.816666, 2.81409, 0.006081], [0.001685, 0.006361, 26.573275], [0.0, 0.0, 34.192955], [-0.000509, -0.01062, 41.8113], [2.828371, 2.82508, 26.572695], [2.8265, 2.8265, 34.192955], [2.825544, 2.823171, 41.812136], [2.853112, 5.499218, 24.700256], [2.856671, 5.498514, 32.288758], [2.856072, 5.494575, 39.899125], [5.622345, 2.686321, 24.637901], [5.622829, 2.672014, 32.288758], [5.622556, 2.668243, 39.913997], [2.792917, 0.196254, 20.905645], [2.797295, 0.154805, 28.486591], [2.796329, 0.154486, 36.097153], [2.802002, 0.146826, 43.68386], [0.031192, 2.981227, 28.472127], [0.030171, 2.980986, 36.097153], [0.031664, 2.959986, 43.746509]]}}, "run_times": ["r²SCAN relaxation of a strained layer in the DFT code, 4 runs (20 atoms): 38 to 73 s each on 16 vCPUs (AMD EPYC, Intel Xeon).", "r²SCAN bands and permittivity of a strained layer in the DFT code, 2 runs (20 atoms): 100 to 187 s each on 16 vCPUs (Intel Xeon).", "r²SCAN, HSE06, dielectric-dependent hybrid and spin–orbit levels of a strained layer in the DFT code, 2 runs (20 atoms): 138 to 148 s each on 16 vCPUs (AMD EPYC).", "r²SCAN relaxation of the superlattice (120 atoms): 287 s on 16 vCPUs (Intel Xeon)."]}